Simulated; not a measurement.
{"material": "amorphous Al₅₂Hf₃₂Si₁₆ oxynitride with 10% N", "nominal_atomic_percent": {"Al": 19.57, "Hf": 12.04, "N": 6.24, "O": 56.13, "Si": 6.02}, "how_its_cells_were_made": "The learned potential PET-MAD-S 1.6 cooled 6 melts of about 100 atoms (starting temperature 4000 to 4400 K) at 87 to 98 K/ps, with its pressure corrected to DFT's, to 45% of their starting temperature, and then to 300 K in a few ps. VASP, in r²SCAN+rVV10 without spin, then relaxed each glass's atoms and volume at 0 K. Springs kept the hot anions from pairing. So fast a quench leaves more disorder than a real glass has, and the composition may really crystallise or unmix.", "cell": "Number 2 of 6. One cell's values scatter about the glass's.", "atoms_in_the_cell": {"Al": 20, "Hf": 12, "N": 6, "O": 57, "Si": 6}, "structure": {"method": "A learned potential's quench, last relaxed in r²SCAN+rVV10 by our DFT code.", "cubic_cell_side_angstrom": 10.59, "positions_angstrom": {"Al": [[8.68, 9.33, 6.25], [3.97, 6.57, 4.39], [3.31, 4.46, 6.75], [2.96, 6.02, 9.4], [7.1, 1.13, 10.54], [3.94, 3.97, 3.49], [5.35, 0.73, 6.8], [2.08, 5.53, 1.35], [0.61, 10.42, 2.48], [8.66, 9.35, 0.82], [4.04, 7.28, 7.26], [0.6, 3.11, 3.11], [3.99, 1.2, 10.43], [7.28, 1.43, 5.2], [2.98, 9.03, 8.84], [10.51, 0.78, 5.41], [6.38, 3.93, 7.42], [3.34, 9.4, 3.15], [2.19, 2.38, 1.31], [7.22, 3.43, 2.54]], "Hf": [[7.75, 6.32, 9.8], [5.62, 3.93, 10.58], [2.6, 1.89, 5.17], [9.66, 2.29, 0.62], [9.47, 5.44, 2.54], [10.21, 9.44, 8.67], [2.08, 1.57, 8.23], [4.76, 6.58, 1.41], [7.02, 6.59, 4.82], [5.12, 1.14, 3.25], [1.51, 8.92, 5.63], [1.03, 8.0, 0.8]], "N": [[3.95, 5.06, 0.07], [0.61, 1.53, 1.81], [10.4, 8.89, 6.77], [1.24, 5.98, 10.11], [8.79, 0.72, 6.08], [6.73, 2.17, 6.87]], "O": [[1.42, 0.53, 6.35], [8.19, 1.53, 9.08], [0.31, 4.76, 3.9], [9.29, 5.47, 0.45], [9.4, 3.4, 2.39], [2.62, 2.33, 10.08], [3.19, 0.3, 4.09], [5.06, 9.62, 2.94], [1.19, 7.01, 5.18], [3.39, 5.54, 2.73], [9.24, 6.57, 4.31], [6.94, 9.88, 10.13], [3.14, 8.12, 4.29], [6.55, 5.77, 0.69], [7.57, 5.02, 3.3], [7.48, 8.76, 1.96], [7.49, 2.87, 0.81], [5.37, 3.59, 2.22], [3.69, 1.36, 1.57], [9.36, 5.52, 8.61], [6.68, 7.58, 8.75], [4.51, 2.6, 4.54], [2.86, 7.25, 1.06], [7.12, 2.04, 3.6], [3.59, 4.93, 5.06], [3.32, 0.06, 9.3], [10.22, 9.24, 1.63], [6.9, 4.56, 9.04], [3.72, 1.26, 6.91], [5.16, 8.41, 0.75], [3.92, 7.56, 9.05], [6.17, 0.5, 1.46], [10.33, 5.25, 6.36], [5.12, 6.86, 5.93], [1.36, 8.76, 9.48], [2.46, 2.95, 3.29], [8.19, 9.51, 7.95], [9.21, 3.13, 7.28], [0.52, 2.2, 4.64], [0.35, 0.69, 8.78], [2.88, 5.93, 7.58], [5.62, 9.9, 7.8], [0.56, 6.53, 2.06], [7.59, 8.31, 5.39], [5.88, 0.36, 5.12], [4.72, 4.07, 7.62], [10.46, 3.46, 9.78], [2.11, 3.17, 6.89], [5.51, 6.73, 3.42], [2.96, 8.73, 7.05], [9.18, 8.16, 10.12], [5.5, 1.94, 9.96], [1.29, 3.96, 1.49], [0.34, 10.08, 4.22], [8.73, 0.53, 0.7], [2.05, 9.48, 1.99], [7.6, 5.09, 6.51]], "Si": [[8.29, 1.78, 7.5], [10.46, 5.06, 9.9], [0.03, 5.97, 4.97], [6.05, 9.43, 1.62], [9.09, 4.72, 7.17], [6.76, 9.2, 8.67]]}}, "density": {"method": "The volume that VASP's r²SCAN+rVV10 gave after the learned potential's quench.", "known_error": "It was 4% from the measured density (root mean square) in 45 oxide glasses and dense films.", "g_per_cm3": 5.38}, "thermal_conductivity": {"method": "Calculated by the harmonic theory of Allen and Feldman, in r²SCAN+rVV10 without spin, by our plane-wave PAW DFT code. That relaxed the cell's atoms again at its volume, to 0.003 eV/Å, and found its force constants by perturbation theory, at 500 eV and Γ. They were interpolated to 4×4×4 wavevectors, with the long-ranged forces of the Born charges. A mode's diffusivity sums its couplings to the others by the heat flux, and we gave that sum's delta function a Gaussian's standard deviation of 1.4 meV, which is four spacings of the lower half of the modes. The modes have Bose–Einstein statistics, and the structure is frozen at every temperature. Anharmonicity, the long free paths of sound waves, any electrons' heat and a film's interfaces are left out.", "known_error": "It usually reads low, and it failed its check on films. For about 55 bulk oxide glasses at room temperature, it gave a median 0.8 of the measured value, and 0.65 to 1.1 for eight in ten. About a quarter of those were measured as diffusivities, which we multiplied by our own heat capacities. For 19 oxide and nitride films the median was 0.8 too, but that range was 0.5 to 1.6, and it predicted the changes between one laboratory's films no better than assuming none. In–Zn and In–Ga–Zn oxides read 0.45 to 0.75, and no oxide of Hf or Zr could be checked. Other temperatures are nearly unchecked, and the cold values can be much lower still, as Si₃N₄'s was at 100 K.", "at_300_k_w_per_m_k": 0.86, "along_x_y_and_z_at_300_k_w_per_m_k": [0.872, 0.787, 0.92], "by_temperature_w_per_m_k": {"100 K": 0.343, "150 K": 0.523, "200 K": 0.668, "250 K": 0.778, "300 K": 0.86, "400 K": 0.966, "500 K": 1.03, "600 K": 1.07}}, "dielectric_response": {"method": "Perturbation theory in r²SCAN+rVV10 by our DFT code, on a shifted 2×2×2 mesh, with the ions' part from the harmonic modes at Γ. One soft mode can dominate that part in a cell.", "known_error": "These weren't themselves checked against measurements. In 356 oxide cells both constants were a median 2% above those of a method in VASP, whose static constant erred by about 25% against measured oxides. That one was 1.6 to 1.8 times too high for five of nine films with much La or Zr, and only 0.4 to 0.6 of the four highest measured constants, those of Nb₂O₅, SrTa₂O₆, LaLuO₃ and a bismuth borate.", "electronic_dielectric_constant": 3.43, "static_dielectric_constant": 11.5, "mean_born_charges_e": {"Al": 2.8, "Hf": 4.63, "N": -2.4, "O": -2.06, "Si": 3.41}}, "run_times": ["r²SCAN+rVV10 relaxation, perturbation theory with a field and Allen–Feldman sums in our DFT code (101 atoms): 541 s on 16 vCPUs (AMD EPYC)."]}